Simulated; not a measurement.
{"material": "amorphous SiO₂/largely crystalline HfO₂ with an oxide layer of 50% Ga and 50% V", "family": "dipole layers between amorphous silica and largely crystalline hafnia", "design": {"dopant": "V", "codopant": "Ga", "share": 50}, "added_cations_1e14_per_cm2": {"Ga": 3.63, "V": 3.63}, "method": "Learned potentials made this structure. NEP89 quenched the two films, and PET-MAD relaxed them, and then, with every mass set to 25 u, melted the middle of the stack at 5000 K, held it at 3200 K for 4.5 ps, cooled it to 1400 K in 9 ps and then to 100 K, and relaxed it. r²SCAN at 500 eV (PAW, Γ point, dipole correction) then relaxed it for up to 12 steps, towards 0.12 eV/Å. Atoms tagged 0 stayed where the potentials put them, and those tagged 2 moved as one body. The undoped stacks' and crystalline oxides' values were calculated beforehand in the DFT code, with the same PAW files. A threshold shift is the vacuum step of a blank, which is the same stack with a layer of HfO₂, less this stack's.", "check_against_measurements": "This method missed its check: for six elements, differences between mean shifts were 0.32 V off, where 0.25 was allowed and predicting no change gives 0.44. That supports a large change's direction, and not its size. The other quantities are unchecked. No measured shift was compared for Ga. No measured shift was compared for V.", "limits": "There is no silicon channel, gate metal or fixed charge, and the layer was put at the interface by hand. The potentials have no explicit long-range electrostatics. PET-MAD's energies favour large dipoles more than r²SCAN's do, so it probably exaggerates differences between layers. The slab's free faces can set its gap. The melt's height is fixed by an assumed volume for each oxide, which the added thickness mostly repeats.", "note": "This is one small glass. Its step scatters from glass to glass by 0.6 to 1.2 V, depending on the layer, so only the mean of many is a prediction. A state's shares are as the DFT code divides it among the atoms, and another division would give other shares.", "zero_of_the_shifts": "The blank only adds HfO₂ to HfO₂, which should shift nothing, yet its vacuum step lies 0.26 ± 0.05 V from that of the stack with no layer, for an unknown cause. So the zero of these shifts is unsure by about that much, and those from the blank were mostly more negative than the measured ones. This layer's mean shift is negative from the blank and positive from the stack with no layer, so the calculation doesn't show which way it moves a threshold.", "threshold_shift_of_all_cells_V": {"mean": -0.063, "standard_error": 0.073, "cells": 124, "mean_from_the_stack_with_no_layer": 0.216}, "r2SCAN": {"vacuum_step_hafnia_less_silica_eV": -1.83, "slab_gap_eV": 1.935, "highest_filled_state_shares": {"O": 0.96, "Si": 0.04, "Hf": 0.0, "V": 0.0, "Ga": 0.0}, "lowest_empty_state_shares": {"O": 0.26, "Si": 0.0, "Hf": 0.01, "V": 0.72, "Ga": 0.0}, "threshold_shift_V": 0.659, "largest_force_left_eV_per_angstrom": 2.031, "dopants": {"Ga": {"effective_coordination_number": 3.64, "oxygen_bond_angstrom": 1.835, "share_of_its_oxygens_on_Si": 0.5, "share_of_its_oxygens_on_Hf": 0.36}, "V": {"effective_coordination_number": 3.74, "oxygen_bond_angstrom": 1.724, "share_of_its_oxygens_on_Si": 0.13, "share_of_its_oxygens_on_Hf": 0.6}}, "Si_O_Si_bridges": 43, "oxygens_on_one_Si": 10, "O_O_bonds": 0}, "structure_from_the_learned_potentials": {"cell_angstrom": [10.5, 10.5, 29.0], "elements": "O O O O O Si Si O O O O O O O Si O O Si O O O Si Si Si Si O O Si O O O Si O Si O O O O O O O Si O O O Si O Si O O Si Si O O Si O Si O O Si Si O O O Si O Si O O Si O Si Hf Hf Hf Hf Hf O O O O Hf O O Hf O Hf Hf Hf O O O O Hf O Hf O O O O O O O O O O O O O O O Hf Hf O Hf O Hf O O O Hf O Hf O O O O Hf O Hf O Hf Hf Hf O O O O O O O O O Hf V O O O O O V O V O O O Ga O O V O Ga Ga O Ga O O O", "tags": "111011110011111000011110100010110000011011011000010000010010110001100001212121212122212122111222111222212211211212212212111122111111212212212211111111111111111111111111", "positions_angstrom": [[4.264, 7.716, 11.596], [2.297, 7.181, 10.08], [4.086, 5.188, 10.581], [6.349, 4.383, 5.644], [6.626, 8.896, 9.22], [3.278, 6.47, 11.182], [0.976, 5.72, 13.128], [2.942, 3.3, 12.09], [3.03, 7.819, 5.996], [0.044, 4.913, 8.375], [0.021, 0.495, 9.618], [8.188, 3.98, 13.035], [8.367, 0.409, 10.917], [6.358, 5.281, 11.765], [3.6, 9.249, 11.854], [4.617, 9.996, 6.165], [5.6, 1.878, 5.65], [1.66, 4.864, 8.431], [2.139, 3.711, 7.399], [2.447, 5.984, 12.466], [8.522, 4.799, 10.528], [6.619, 4.44, 13.157], [2.438, 8.631, 9.303], [7.954, 4.515, 5.908], [6.914, 5.009, 10.228], [3.749, 8.804, 8.345], [10.024, 2.492, 7.33], [2.183, 3.877, 5.778], [6.419, 3.485, 9.746], [4.959, 3.397, 7.724], [10.188, 9.727, 12.404], [9.266, 4.038, 11.803], [3.728, 3.622, 5.348], [8.817, 10.15, 6.045], [9.662, 0.844, 5.313], [1.021, 2.878, 5.182], [1.15, 9.013, 8.343], [3.426, 3.504, 14.739], [6.618, 6.264, 9.194], [2.187, 6.271, 7.836], [0.049, 4.957, 12.065], [3.339, 3.714, 10.587], [5.723, 0.973, 8.123], [9.514, 8.657, 9.998], [2.637, 9.619, 10.586], [6.803, 7.678, 8.195], [1.872, 5.429, 5.369], [10.202, 9.527, 8.827], [5.679, 7.827, 7.026], [4.989, 10.072, 11.767], [5.149, 3.364, 6.096], [10.038, 2.383, 5.702], [9.385, 9.998, 7.546], [8.171, 4.303, 7.524], [5.798, 0.552, 6.541], [4.117, 2.451, 9.919], [9.48, 3.697, 8.272], [8.848, 3.365, 5.162], [9.866, 2.521, 11.582], [4.233, 8.568, 6.831], [8.986, 9.431, 11.386], [8.912, 2.627, 9.357], [7.244, 10.468, 6.161], [8.555, 5.945, 5.392], [9.135, 7.288, 6.111], [1.978, 4.189, 9.85], [5.422, 2.469, 8.927], [8.223, 7.359, 7.47], [0.26, 7.228, 6.289], [1.817, 6.752, 6.324], [8.934, 8.699, 5.31], [9.467, 1.501, 10.365], [1.015, 1.383, 23.402], [8.213, 6.646, 18.004], [3.609, 3.133, 22.317], [0.115, 8.37, 19.752], [8.858, 6.633, 22.293], [1.274, 3.174, 19.861], [2.493, 4.882, 22.021], [7.185, 4.928, 17.576], [7.738, 4.884, 22.009], [2.872, 2.993, 18.424], [4.98, 3.137, 23.79], [7.422, 10.127, 23.827], [6.274, 1.382, 23.413], [9.214, 10.045, 20.216], [3.61, 6.635, 22.314], [8.422, 3.194, 17.846], [8.856, 10.133, 22.292], [2.166, 3.131, 23.838], [0.35, 7.143, 13.476], [1.487, 8.524, 17.998], [7.106, 2.603, 16.233], [6.275, 4.883, 23.41], [10.224, 3.133, 23.768], [1.019, 4.88, 23.403], [1.624, 6.855, 16.302], [6.277, 5.185, 14.531], [0.358, 9.095, 15.318], [5.019, 1.389, 21.831], [5.02, 8.383, 21.83], [7.423, 6.633, 23.824], [2.165, 6.633, 23.83], [3.934, 2.951, 20.094], [7.739, 8.382, 22.006], [10.267, 1.386, 21.812], [4.664, 3.357, 17.11], [1.91, 4.722, 17.801], [10.267, 8.387, 21.814], [9.618, 5.009, 18.187], [4.155, 1.17, 18.122], [6.276, 8.38, 23.408], [0.39, 4.892, 16.307], [7.423, 3.134, 23.826], [1.018, 8.384, 23.401], [3.922, 6.89, 19.943], [3.608, 10.136, 22.313], [4.979, 10.136, 23.785], [3.883, 10.111, 20.128], [2.164, 10.134, 23.834], [2.66, 10.21, 18.345], [9.182, 6.705, 20.071], [5.252, 1.326, 19.818], [1.265, 6.616, 19.624], [10.226, 6.634, 23.768], [4.979, 6.635, 23.79], [9.181, 3.137, 19.983], [5.237, 8.445, 19.771], [4.804, 9.026, 14.974], [2.944, 6.732, 18.114], [6.994, 7.954, 18.992], [0.222, 4.896, 19.821], [8.856, 3.134, 22.294], [0.065, 1.413, 19.675], [2.491, 1.385, 22.018], [10.267, 4.881, 21.816], [9.158, 1.174, 18.204], [2.494, 8.387, 22.02], [5.017, 4.888, 21.83], [1.214, 10.146, 19.86], [10.223, 10.139, 23.767], [7.738, 1.382, 22.015], [9.444, 8.536, 17.991], [7.948, 10.045, 18.552], [3.815, 10.43, 14.914], [0.998, 4.828, 14.478], [6.623, 2.102, 18.597], [6.618, 10.188, 17.086], [9.843, 3.263, 16.454], [7.71, 8.621, 11.945], [0.356, 7.977, 16.53], [5.604, 3.122, 13.081], [3.919, 2.737, 13.443], [1.597, 1.448, 18.136], [4.361, 6.034, 17.042], [4.951, 1.096, 15.544], [6.267, 9.066, 10.982], [2.72, 10.312, 16.164], [2.68, 9.209, 13.226], [5.689, 2.029, 16.876], [3.438, 1.041, 13.551], [5.687, 8.695, 16.556], [5.937, 5.558, 16.257], [6.468, 10.215, 19.948], [0.849, 8.845, 13.422], [6.812, 7.258, 16.496], [4.23, 8.624, 17.923], [9.642, 6.652, 16.336]]}, "structure_after_r2SCAN": {"cell_angstrom": [10.5, 10.5, 29.0], "elements": "O O O O O Si Si O O O O O O O Si O O Si O O O Si Si Si Si O O Si O O O Si O Si O O O O O O O Si O O O Si O Si O O Si Si O O Si O Si O O Si Si O O O Si O Si O O Si O Si Hf Hf Hf Hf Hf O O O O Hf O O Hf O Hf Hf Hf O O O O Hf O Hf O O O O O O O O O O O O O O O Hf Hf O Hf O Hf O O O Hf O Hf O O O O Hf O Hf O Hf Hf Hf O O O O O O O O O Hf V O O O O O V O V O O O Ga O O V O Ga Ga O Ga O O O", "tags": "111011110011111000011110100010110000011011011000010000010010110001100001212121212122212122111222111222212211211212212212111122111111212212212211111111111111111111111111", "positions_angstrom": [[4.464, 7.821, 11.394], [2.358, 7.265, 10.07], [4.193, 5.231, 10.494], [6.349, 4.383, 5.644], [6.709, 8.897, 9.23], [3.445, 6.57, 11.06], [1.078, 5.932, 12.844], [3.097, 3.418, 12.159], [3.03, 7.819, 5.996], [0.044, 4.913, 8.375], [0.081, 0.513, 9.558], [8.292, 3.887, 12.774], [8.492, 0.478, 10.987], [6.503, 5.378, 11.658], [3.821, 9.364, 11.688], [4.617, 9.996, 6.165], [5.6, 1.878, 5.65], [1.66, 4.864, 8.431], [2.139, 3.711, 7.399], [2.637, 6.085, 12.352], [8.601, 4.812, 10.321], [6.867, 4.628, 13.05], [2.452, 8.699, 9.282], [7.954, 4.515, 5.908], [6.972, 5.016, 10.11], [3.749, 8.804, 8.345], [10.024, 2.492, 7.33], [2.183, 3.877, 5.778], [6.444, 3.487, 9.723], [4.959, 3.397, 7.724], [10.385, 9.948, 12.432], [9.41, 4.105, 11.596], [3.728, 3.622, 5.348], [8.817, 10.15, 6.045], [9.662, 0.844, 5.313], [1.021, 2.878, 5.182], [1.15, 9.013, 8.343], [3.233, 3.759, 15.042], [6.601, 6.261, 9.123], [2.187, 6.271, 7.836], [0.095, 5.162, 11.832], [3.411, 3.779, 10.588], [5.723, 0.973, 8.123], [9.595, 8.71, 10.078], [2.764, 9.737, 10.504], [6.803, 7.678, 8.195], [1.872, 5.429, 5.369], [10.202, 9.527, 8.827], [5.679, 7.827, 7.026], [5.214, 10.176, 11.729], [5.149, 3.364, 6.096], [10.038, 2.383, 5.702], [9.385, 9.998, 7.546], [8.171, 4.303, 7.524], [5.798, 0.552, 6.541], [4.154, 2.481, 9.958], [9.48, 3.697, 8.272], [8.848, 3.365, 5.162], [10.132, 2.638, 11.394], [4.233, 8.568, 6.831], [9.162, 9.523, 11.48], [8.874, 2.583, 9.314], [7.244, 10.468, 6.161], [8.555, 5.945, 5.392], [9.135, 7.288, 6.111], [2.036, 4.223, 9.863], [5.431, 2.466, 8.918], [8.223, 7.359, 7.47], [0.26, 7.228, 6.289], [1.817, 6.752, 6.324], [8.934, 8.699, 5.31], [9.565, 1.529, 10.314], [2.342, 1.417, 23.121], [9.469, 6.65, 17.745], [4.936, 3.168, 22.036], [1.375, 8.389, 19.485], [10.184, 6.668, 22.013], [2.526, 3.14, 19.642], [3.82, 4.916, 21.741], [8.429, 4.946, 17.3], [9.065, 4.918, 21.729], [4.082, 3.013, 18.204], [6.307, 3.172, 23.51], [8.749, 10.162, 23.546], [7.601, 1.416, 23.133], [10.481, 10.072, 19.927], [4.937, 6.669, 22.034], [9.658, 3.212, 17.58], [10.182, 10.167, 22.012], [3.493, 3.165, 23.558], [0.545, 7.404, 13.082], [2.735, 8.499, 17.75], [8.33, 2.592, 15.898], [7.602, 4.917, 23.13], [11.551, 3.167, 23.488], [2.346, 4.915, 23.123], [2.839, 6.783, 16.036], [6.935, 5.49, 14.367], [1.333, 9.081, 15.17], [6.346, 1.424, 21.551], [6.347, 8.418, 21.55], [8.75, 6.668, 23.544], [3.492, 6.668, 23.55], [5.212, 2.99, 19.816], [9.066, 8.417, 21.726], [11.594, 1.421, 21.532], [5.893, 3.367, 16.706], [3.139, 4.791, 17.772], [11.594, 8.421, 21.533], [10.91, 4.993, 17.851], [5.379, 1.211, 17.844], [7.603, 8.415, 23.128], [1.725, 4.683, 15.939], [8.75, 3.169, 23.546], [2.345, 8.418, 23.121], [5.183, 6.955, 19.724], [4.935, 10.171, 22.033], [6.306, 10.171, 23.505], [5.167, 10.15, 19.864], [3.491, 10.168, 23.554], [3.914, 10.211, 18.123], [10.452, 6.688, 19.768], [6.506, 1.367, 19.524], [2.524, 6.668, 19.486], [11.552, 6.669, 23.488], [6.306, 6.669, 23.51], [10.45, 3.176, 19.694], [6.503, 8.475, 19.486], [5.832, 9.079, 14.695], [4.111, 6.736, 17.944], [8.278, 7.989, 18.759], [1.517, 4.898, 19.497], [10.183, 3.168, 22.013], [1.305, 1.411, 19.392], [3.818, 1.42, 21.738], [11.594, 4.916, 21.535], [10.344, 1.19, 17.958], [3.821, 8.421, 21.74], [6.344, 4.922, 21.55], [2.481, 10.154, 19.612], [11.55, 10.173, 23.487], [9.065, 1.417, 21.735], [10.69, 8.537, 17.749], [9.187, 10.027, 18.261], [4.89, 10.524, 14.678], [1.127, 5.02, 14.152], [7.823, 2.196, 18.276], [7.805, 10.247, 16.804], [11.09, 3.14, 16.238], [7.884, 8.716, 12.056], [1.538, 7.897, 16.304], [5.578, 3.588, 13.326], [3.961, 3.091, 13.632], [2.825, 1.449, 17.886], [5.572, 5.991, 17.01], [6.087, 1.107, 15.213], [6.491, 9.096, 10.997], [3.914, 10.343, 15.988], [3.019, 9.41, 13.084], [6.925, 2.045, 16.56], [3.999, 1.402, 13.705], [6.873, 8.761, 16.216], [7.085, 5.617, 16.133], [7.733, 10.267, 19.643], [1.198, 9.049, 13.266], [7.994, 7.312, 16.289], [5.479, 8.68, 17.658], [10.834, 6.681, 16.107]]}, "run_times": ["melt and quench of 2 cells with the learned potential PET-MAD, 64 runs (168 atoms): 2,579 to 6,578 s each on 4 vCPUs (AMD EPYC, Intel Xeon).", "r²SCAN relaxation, 128 runs (168 atoms): 126 to 1,663 s each on 16 vCPUs (AMD EPYC, Intel Xeon).", "HSE06 single point, 4 runs (168 atoms): 616 to 1,709 s each on 16 vCPUs (AMD EPYC, Intel Xeon)."]}